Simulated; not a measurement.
{"formula": "La4RuIr2", "space_group": "C2/m", "property": "orbital make-up of the electronic states", "method": {"name": "r²SCAN, with Löwdin's projections of the states", "program": "our DFT code", "known_error": "In our tests on 61 crystals, our DFT code and VASP agreed within 0.05 eV on a centre and 1 point on a share nine times in ten, but another choice of orbitals often changes a share by 10 to 60% of itself, and typically moves a centre by 0.1 eV, or by 0.3 for an early metal's d and 0.7 for a metal's p."}, "notes": ["Our DFT code projects the states on free atoms' orbitals, made orthogonal by Löwdin's method, and our own script averages over energy, so counts and shares are approximate.", "A shell's centre is the mean energy of the middle 80% of its filled states, over all its element's atoms, and its marks are the means around their 10% and 90% points. Its count includes its share of the bonds, so a formally empty shell has one too.", "Energies are from the Fermi level, and states are counted down to −12 eV, or −17 for La 5d. A shell may have gaps between its marks, so its centre is a mean and needn't be a level. Weight in a distant band can pull a mark far out, and the centre too.", "Densities of states are of both spins, and are converged to about 5%, except beside narrow peaks and in dips. Those at the Fermi level are averaged over about 0.1 eV, so beside a steep edge they take in its tail.", "The rest of the states lies in shells that aren't named, such as most elements' outer s, or in no orbital, as between the atoms. Most metals' empty p shells aren't projected on, so their neighbours' counts and shares take in part of that weight.", "The d shell of La is wide enough to take in part of the neighbours' states, so its weight in the filled states and at the Fermi level can be too high.", "The f shell of La is empty in the free atom, so its count is mixed in from other states, and its weight in the filled states and at the Fermi level depends much on the projection.", "These states are calculated without spin–orbit coupling, which would split Ir 5d."], "values": {"filled_shells": {"La 5d": {"electrons_per_atom": 2.2, "centre_eV": -2.23, "lower_mark_eV": -3.8, "upper_mark_eV": -0.4}, "La 4f": {"electrons_per_atom": 0.2, "centre_eV": -1.86, "lower_mark_eV": -3.1, "upper_mark_eV": -0.5}, "Ru 4d": {"electrons_per_atom": 7.4, "centre_eV": -1.9, "lower_mark_eV": -3.0, "upper_mark_eV": -1.2}, "Ir 5d": {"electrons_per_atom": 8.0, "centre_eV": -2.46, "lower_mark_eV": -3.3, "upper_mark_eV": -1.3}}, "states_at_the_fermi_level_per_eV_per_atom": 0.52, "mean_states_per_eV_per_atom_in_ranges_from_the_fermi_level": {"−1.5 to 0 eV": 0.85, "−0.3 to 0 eV": 0.57, "0 to 0.3 eV": 0.56, "0 to 1.5 eV": 0.84}, "shares_at_the_fermi_level_percent": {"La 5d": 59, "Ir 5d": 9, "La 4f": 6, "Ru 4d": 5, "the rest": 21}, "states_at_the_fermi_level_per_eV_per_atom_of_its_element": {"La 5d": 0.54, "La 4f": 0.051, "Ru 4d": 0.18, "Ir 5d": 0.17}}, "structure": {"cell": {"a": 11.577, "b": 4.368, "c": 8.941, "beta": 127.84}, "sites": [["La", "4i", 0.0823, 0, 0.3798], ["La", "4i", 0.3109, 0, 0.9115], ["Ru", "2a", 0, 0, 0], ["Ir", "4i", 0.343, 0, 0.3556]], "relaxed_in": "r²SCAN", "starting_structure": "a calculated one from the Alexandria database"}, "ground_state": {"method": "r²SCAN", "program": "our DFT code", "energy_above_hull_meV_per_atom": 19, "magnetic_order": "none"}, "notes_on_the_results": {"notes": ["Within 1.5 eV of the Fermi level the density of states, per eV and atom and averaged over about 0.1 eV, is highest (1.88) at −1.30 eV. Within 1.5 eV of the Fermi level it is lowest (0.45) at −0.70 eV."]}, "run_times": {"this_property": ["Our DFT code, r²SCAN single point with density of states (7 atoms, 9×9×9 k-mesh, 17×17×17 k-mesh for the density of states): 90 s on 16 vCPUs (AMD EPYC)."]}}